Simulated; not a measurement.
{"formula": "Na2CeBr6", "space_group": "P-31c", "property": "spin–orbit splittings at the band edges", "method": {"name": "r²SCAN with spin–orbit coupling", "program": "dft", "known_error": "In our tests on 11 semiconductors with no atom heavier than tellurium, r²SCAN's split-off energies were typically 5% under the measured ones (in Carrier and Wei, arXiv:cond-mat/0403409), while its gaps are usually too narrow, and its spin splittings have had only one test against measurement (Sakano et al., arXiv:1205.3005)."}, "notes": ["The bands, and so the gap, were made self-consistent with spin–orbit coupling, with no atom moved.", "The crystal has an inversion, which with time reversal keeps every level twofold, so no band's spins are split.", "The remaining notes are on the crystal's structure and ground state.", "r²SCAN leaves the 4f electron of trivalent Ce at the Fermi level, which can make an insulator a metal. A partly filled 4f shell has several states in r²SCAN, and a calculation can end in one that is up to 0.1 eV per atom above the lowest.", "The gap of a halide in r²SCAN+rVV10 is typically 25 to 35% too narrow, by our tests."], "caution": "The crystal's structure or ground state is in some doubt; see the notes after the results.", "structure": {"cell": {"a": 7.256, "c": 12.515}, "sites": [["Na", "2a", 0, 0, 0.25], ["Na", "2c", "1/3", "2/3", 0.25], ["Ce", "2d", "2/3", "1/3", 0.25], ["Br", "12i", 0.0171, 0.3492, 0.6235]], "relaxed_in": "r²SCAN+rVV10", "starting_structure": "a guess, made by putting other elements into another crystal's structure, and relaxing or resizing it with learned potentials"}, "values": {"r²SCAN_gap_without_the_coupling_eV": 1.5, "r²SCAN_gap_with_the_coupling_eV": 1.37, "valence_top_at": "Γ", "conduction_bottom_at": "Γ", "valence_spin_splitting_meV": 0, "valence_spin_splitting_coefficient_α_eV_Å": 0, "conduction_spin_splitting_meV": 0, "conduction_spin_splitting_coefficient_α_eV_Å": 0}, "ground_state": {"method": "r²SCAN+rVV10", "program": "dft", "energy_above_hull_meV_per_atom": 1, "magnetic_order": "none"}, "notes_on_the_results": {"notes": ["Without the coupling, neither edge is a threefold level that lies clear of the other bands, so no split-off energy is given.", "The remaining notes are on the crystal's structure and ground state.", "Its Ce comes out tetravalent, with no moment, which is doubtful in a compound without N, O, F or Cl: in our tests Ce was trivalent in all 30 such compounds that had a gap and a measured structure, though most of their formulas ask for that. So the real crystal, if it exists, may have moments on Ce, and then a narrower gap or none, whatever the method's usual error."]}, "run_times": {"this_property": ["r²SCAN single point, 2 runs (18 atoms): 16 s (32 k-points) and 26 s (75 k-points) on 4 vCPUs (Intel Xeon).", "r²SCAN single point with band energies (18 atoms, 32 k-points, bands at 25 k-points): 6 s on 16 vCPUs (Intel Xeon).", "r²SCAN single point with band energies (18 atoms, 32 k-points, bands at 10 k-points): 23 s on 4 vCPUs (Intel Xeon).", "r²SCAN+SOC single point with band energies (18 atoms, 32 k-points, with a search for the band edges over many further k-points): 14 s on 16 vCPUs (Intel Xeon).", "Together these used 9.7 vCPU-minutes."]}}